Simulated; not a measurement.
{"formula": "SrCaF4", "space_group": "R-3m", "property": "lattice thermal conductivity", "of": {"temperature_K": 300}, "method": {"name": "the phonons' Boltzmann equation with three-phonon, four-phonon and isotope scattering, and wave-like tunnelling between branches, on forces from r²SCAN", "program": "The DFT code, phono3py 4.13 and FourPhonon 1.3, with our own scripts for the force constants", "known_error": "In our test of r²SCAN near 300 K on 44 crystals that are bonded in three dimensions, it lay typically 13% above single crystals' measured values and 50% above polycrystals', and one in ten was off by a factor of 2."}, "notes": ["Sr and Ca are ordered here on sites with like surroundings, over which a real sample may mix them at random. The conductivity is the ordered model's. Scattering by disorder is left out, so the disordered alloy's may be several times lower, above all where it mixes unlike masses.", "The conductivity is a mean over directions, for the perfect lattice as it is at 0 K, whether or not that survives to this temperature.", "The force constants were fitted to the forces in 124 randomly displaced supercells, with Born charges found by perturbation theory with r²SCAN.", "The strongest bonds set the cubic forces' share, which says little of a loosely held atom.", "The carriers' medians are weighted by the heat that each mode carries, and that of the free path needn't be the product of the other two. These medians follow whichever modes still carry the heat, so more scattering can raise them.", "Branches are counted from the lowest at each wavevector.", "The phonons' mesh has 2,025 wavevectors, and a listed mode's share of the heat is that of all its equivalent wavevectors together. The modes nearest Γ also stand for the longer waves that the mesh misses, so their shares, and those of the lowest frequencies, depend on the mesh.", "Tunnelling between branches is in the conductivity, and is left out of the shares of the heat and of the medians.", "An element's sites are numbered in the order in which the structure lists them.", "Wavevectors q are in the reciprocal axes of the conventional cell.", "The remaining notes are on the crystal's structure and ground state.", "The gap of a halide in r²SCAN is typically 25 to 35% too narrow, by our tests."], "values": {"conductivity_W_per_m_K": 5.2, "conductivity_by_axis_W_per_m_K": {"a": 5.2, "b": 5.2, "c": 5.1}, "isotopically_pure_conductivity_W_per_m_K": 5.2, "conductivity_in_100_nm_grains_W_per_m_K": 4.0, "conductivity_by_axis_within_one_100_nm_grain_W_per_m_K": {"a": 4.1, "b": 4.1, "c": 3.7}, "frequency_below_which_heat_is_carried_in_100_nm_grains_cm-1": {"50%": 99, "90%": 261}, "percent_of_heat_by_the_lowest_three_branches_in_100_nm_grains": 67, "lattice_thermal_diffusivity_mm2_per_s": 2.1, "isochoric_heat_capacity_MJ_per_m3_K": 2.5, "heat_carriers": {"median_free_path_nm": 16, "median_speed_km_per_s": 3.0, "median_lifetime_ps": 4.7, "percent_of_heat_capacity_that_carries_half_the_heat": 1.4}, "frequency_below_which_heat_is_carried_cm-1": {"50%": 76, "90%": 244}, "percent_of_heat_by_frequency_cm-1": {"0 to 50": 30, "50 to 100": 33, "100 to 150": 18, "150 to 200": 6, "200 to 250": 4, "250 to 300": 7, "over 300": 2}, "percent_of_heat_by_branch": {"1": 18, "2": 32, "3": 24, "4": 4, "5": 5, "6": 2, "7 to 18": 14}, "modes_that_carry_the_most_heat": [{"branch": 2, "at": "q = (1/15, 0, 0)", "equivalent_wavevectors": 6, "frequency_cm-1": 22, "speed_km_per_s": 3.4, "lifetime_ps": 65, "percent_of_heat": 4.1}, {"branch": 3, "at": "q = (1/15, 0, 0)", "equivalent_wavevectors": 6, "frequency_cm-1": 37, "speed_km_per_s": 5.7, "lifetime_ps": 20, "percent_of_heat": 3.4}, {"branch": 3, "at": "q = (1/15, 0, 1/3)", "equivalent_wavevectors": 6, "frequency_cm-1": 52, "speed_km_per_s": 5.9, "lifetime_ps": 20, "percent_of_heat": 3.1}, {"branch": 2, "at": "q = (0, 1/15, 1/3)", "equivalent_wavevectors": 6, "frequency_cm-1": 29, "speed_km_per_s": 3.4, "lifetime_ps": 42, "percent_of_heat": 2.1}, {"branch": 1, "at": "q = (1/15, 0, 0)", "equivalent_wavevectors": 6, "frequency_cm-1": 19, "speed_km_per_s": 3.0, "lifetime_ps": 39, "percent_of_heat": 1.9}, {"branch": 1, "at": "q = (0, 0, 1/3)", "equivalent_wavevectors": 2, "frequency_cm-1": 19, "speed_km_per_s": 3.3, "lifetime_ps": 92, "percent_of_heat": 1.7}, {"branch": 2, "at": "q = (0, 0, 1/3)", "equivalent_wavevectors": 2, "frequency_cm-1": 19, "speed_km_per_s": 3.3, "lifetime_ps": 92, "percent_of_heat": 1.7}, {"branch": 2, "at": "q = (1/15, 1/15, 0)", "equivalent_wavevectors": 6, "frequency_cm-1": 39, "speed_km_per_s": 3.4, "lifetime_ps": 34, "percent_of_heat": 1.5}], "heat_capacity_weighted_anharmonic_linewidth_percent_of_frequency": 3.3, "cubic_forces_at_classical_thermal_displacements_percent_of_harmonic": 21, "four_phonon_percent_of_heat_carrying_phonons_scattering": 9, "tunnelling_percent_of_conductivity": 7}, "measured": ["Measured on SrCaF4 (alloy, Fm-3m): thermal conductivity 3.38 W/(m K) (295 K)."], "structure": {"cell": {"a": 3.979, "c": 19.408}, "sites": [["Sr", "3a", 0, 0, 0], ["Ca", "3b", 0, 0, 0.5], ["F", "6c", 0, 0, 0.1292], ["F", "6c", 0, 0, 0.3794]], "relaxed_in": "r²SCAN", "starting_structure": "a calculated one from the Alexandria database"}, "ground_state": {"method": "r²SCAN", "program": "dft", "energy_above_hull_meV_per_atom": 15, "magnetic_order": "none"}, "notes_on_the_results": {"notes": ["The conductivity would be 10% higher without four-phonon scattering, and 1% lower in the relaxation-time approximation.", "Our own correction for the longest sound waves, which phono3py's mesh samples poorly, gives 10% of the conductivity.", "The grains' walls are taken to scatter every phonon. The conductivity in grains includes 0.38 W/(m K) of tunnelling, which was calculated again with the walls' scattering added to the modes' widths. The values by axis within one grain include tunnelling.", "Tunnelling isn't calculated again for the mean values without four-phonon scattering and with one isotope of each element, but is held at 0.39 W/(m K).", "By the fitted force constants, the lowest optical mode at Γ is 118 cm⁻¹, moving the atoms mostly perpendicular to c, with 44% of its kinetic energy on Ca, 36% on Sr and 20% on F (17% on F1); and the lowest mode of the waves that double the cell, at q = (0, 0, 3/2), is 72 cm⁻¹, moving the atoms mostly perpendicular to c, with 77% of its kinetic energy on Sr and 23% on F (22% on F2). A mode can be low because its atoms are heavy, so these shares needn't show which atom is held most loosely.", "A separate calculation of its harmonic spectrum, by frozen waves, found no imaginary mode at its own wavevectors."]}, "run_times": {"this_property": ["Drawing of randomly displaced supercells: 1 s on 4 vCPUs (AMD EPYC).", "r²SCAN single point, 128 runs: from 6 s (18 atoms, 12 k-points) to 21 s (30 atoms, 15 k-points) on 4 vCPUs (AMD EPYC), summing to 23 min.", "r²SCAN DFPT permittivity and Born charges with their ground state (6 atoms, 108 k-points, further k-points of its own for the field's response): 12 s on 4 vCPUs (AMD EPYC).", "phono3py and FourPhonon, phonon Boltzmann transport with three-phonon scattering and randomly sampled four-phonon processes, after a fit of force constants to given forces (6 atoms, 2,025 three-phonon q-points): 3.4 min on 16 vCPUs (AMD EPYC).", "Together these used 2.5 vCPU-hours."]}}